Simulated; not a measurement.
{"formula": "BaMg2Se3", "space_group": "Immm", "property": "lattice thermal conductivity", "of": {"temperature_K": 600}, "method": {"name": "the phonons' Boltzmann equation with three-phonon, four-phonon and isotope scattering, and wave-like tunnelling between branches, on forces from r²SCAN+rVV10", "program": "The DFT code, phono3py 4.13 and FourPhonon 1.3, with our own scripts for the force constants", "known_error": "In our test of r²SCAN near 300 K on 7 crystals with such strongly damped phonons, it was typically a factor of 1.4 from the measured value, and mostly too low."}, "notes": ["The crystal is taken as perfectly ordered, and any mixing of its elements on one kind of site, as in a solid solution, would usually lower the conductivity, and greatly if their masses differ widely.", "The conductivity is a mean over directions, for the perfect lattice as it is at 0 K, whether or not that survives to this temperature.", "The force constants were fitted to the forces in 156 randomly displaced supercells, with Born charges found by perturbation theory with r²SCAN.", "The strongest bonds set the cubic forces' share, which says little of a loosely held atom.", "The carriers' medians are weighted by the heat that each mode carries, and that of the free path needn't be the product of the other two. These medians follow whichever modes still carry the heat, so more scattering can raise them.", "Branches are counted from the lowest at each wavevector.", "The phonons' mesh has 1,950 wavevectors, and a listed mode's share of the heat is that of all its equivalent wavevectors together. The modes nearest Γ also stand for the longer waves that the mesh misses, so their shares, and those of the lowest frequencies, depend on the mesh. The four-phonon rates are sampled at random, so the lifetime and share of a mode that is scattered mostly that way can be far off.", "Tunnelling between branches is in the conductivity, and is left out of the shares of the heat and of the medians.", "An element's sites are numbered in the order in which the structure lists them.", "Wavevectors q are in the reciprocal axes of the conventional cell.", "The remaining notes are on the crystal's structure and ground state.", "The gap in r²SCAN+rVV10 is typically 20 to 30% too narrow, by our tests."], "caution": "Some of these results are doubtful; see the notes after them.", "structure": {"cell": {"a": 4.222, "b": 5.46, "c": 13.593}, "sites": [["Ba", "2a", 0, 0, 0], ["Mg", "4i", 0, 0, 0.31], ["Se", "2c", 0.5, 0.5, 0], ["Se", "4j", 0.5, 0, 0.1963]], "relaxed_in": "r²SCAN+rVV10", "starting_structure": "a calculated one from the Alexandria database"}, "values": {"conductivity_W_per_m_K": 1.2, "conductivity_by_axis_W_per_m_K": {"a": 1.1, "b": 1.6, "c": 0.91}, "isotopically_pure_conductivity_W_per_m_K": 1.2, "conductivity_in_100_nm_grains_W_per_m_K": 0.97, "conductivity_by_axis_within_one_100_nm_grain_W_per_m_K": {"a": 1.0, "b": 1.3, "c": 0.66}, "frequency_below_which_heat_is_carried_in_100_nm_grains_cm-1": {"50%": 73, "90%": 206}, "percent_of_heat_by_the_lowest_three_branches_in_100_nm_grains": 48, "lattice_thermal_diffusivity_mm2_per_s": 0.76, "isochoric_heat_capacity_MJ_per_m3_K": 1.56, "heat_carriers": {"median_free_path_nm": 3.7, "median_speed_km_per_s": 2.1, "median_lifetime_ps": 2.1, "percent_of_heat_capacity_that_carries_half_the_heat": 2.6}, "frequency_below_which_heat_is_carried_cm-1": {"50%": 52, "90%": 164}, "percent_of_heat_by_frequency_cm-1": {"0 to 50": 49, "50 to 100": 24, "100 to 150": 14, "150 to 200": 4, "200 to 250": 2, "250 to 300": 5, "over 300": 1}, "percent_of_heat_by_branch": {"1": 12, "2": 31, "3": 16, "4": 5, "5": 4, "6": 4, "7 to 18": 28}, "modes_that_carry_the_most_heat": [{"branch": 2, "at": "q = (0, 1/13, 0)", "equivalent_wavevectors": 2, "frequency_cm-1": 13, "speed_km_per_s": 2.8, "lifetime_ps": 200, "percent_of_heat": 7.0}, {"branch": 2, "at": "q = (0, 0, 1/5)", "equivalent_wavevectors": 2, "frequency_cm-1": 14, "speed_km_per_s": 2.7, "lifetime_ps": 170, "percent_of_heat": 6.1}, {"branch": 3, "at": "q = (1/15, 0, 0)", "equivalent_wavevectors": 2, "frequency_cm-1": 21, "speed_km_per_s": 4.0, "lifetime_ps": 23, "percent_of_heat": 2.0}, {"branch": 3, "at": "q = (0, 1/13, 1/5)", "equivalent_wavevectors": 4, "frequency_cm-1": 32, "speed_km_per_s": 4.3, "lifetime_ps": 13, "percent_of_heat": 2.0}, {"branch": 3, "at": "q = (0, 0, 1/5)", "equivalent_wavevectors": 2, "frequency_cm-1": 23, "speed_km_per_s": 4.6, "lifetime_ps": 17, "percent_of_heat": 1.9}, {"branch": 1, "at": "q = (1/15, 0, 1/5)", "equivalent_wavevectors": 4, "frequency_cm-1": 17, "speed_km_per_s": 2.3, "lifetime_ps": 29, "percent_of_heat": 1.4}, {"branch": 3, "at": "q = (0, 1/13, 0)", "equivalent_wavevectors": 2, "frequency_cm-1": 21, "speed_km_per_s": 4.4, "lifetime_ps": 15, "percent_of_heat": 1.4}, {"branch": 2, "at": "q = (1/15, 1/13, 0)", "equivalent_wavevectors": 4, "frequency_cm-1": 18, "speed_km_per_s": 2.4, "lifetime_ps": 25, "percent_of_heat": 1.3}], "heat_capacity_weighted_anharmonic_linewidth_percent_of_frequency": 7.1, "that_linewidth_without_four_phonon_scattering_percent": 4.5, "cubic_forces_at_classical_thermal_displacements_percent_of_harmonic": 29, "four_phonon_percent_of_heat_carrying_phonons_scattering": 23, "tunnelling_percent_of_conductivity": 17}, "ground_state": {"method": "r²SCAN+rVV10", "program": "dft", "energy_above_hull_meV_per_atom": 34, "magnetic_order": "none"}, "notes_on_the_results": {"notes": ["The conductivity would be 30% higher without four-phonon scattering, and 1% lower in the relaxation-time approximation.", "Our own correction for the longest sound waves, which phono3py's mesh samples poorly, gives 9% of the conductivity.", "The grains' walls are taken to scatter every phonon. The conductivity in grains includes 0.20 W/(m K) of tunnelling, which was calculated again with the walls' scattering added to the modes' widths. The values by axis within one grain include tunnelling.", "Tunnelling isn't calculated again for the mean values without four-phonon scattering and with one isotope of each element, but is held at 0.20 W/(m K).", "By the fitted force constants, the lowest optical mode at Γ is 46 cm⁻¹, moving the atoms mostly along a, with 88% of its kinetic energy on Se (55% on Se1 and 32% on Se2); and the lowest mode of the waves that double the cell, at the zone-boundary point q = (0, 0, 1), is 32 cm⁻¹, moving the atoms mostly along a, with 65% of its kinetic energy on Se (65% on Se1) and 35% on Ba. Under 40 cm⁻¹ the fit can be off by tens of cm⁻¹, and can hide a weak instability. A mode can be low because its atoms are heavy, so these shares needn't show which atom is held most loosely.", "At 600 K its phonons are strongly damped. Heat then also shifts their frequencies, which is left out, and can change the value by a third or more.", "A separate calculation of its harmonic spectrum, by frozen waves, found no imaginary mode at its own wavevectors."]}, "run_times": {"this_property": ["Drawing of randomly displaced supercells: 1 s on 4 vCPUs (AMD EPYC).", "r²SCAN+rVV10 single point, 80 runs: from 5 s (18 atoms, 36 k-points) to 18 s (30 atoms, 3×3×3 k-mesh) on 16 vCPUs (AMD EPYC), summing to 13 min.", "r²SCAN+rVV10 single point, 80 runs: from 10 s (18 atoms, 12 k-points) to 35 s (24 atoms, 12 k-points) on 4 vCPUs (AMD EPYC), summing to 26 min.", "r²SCAN DFPT permittivity and Born charges with their ground state (6 atoms, 120 k-points, further k-points of its own for the field's response): 17 s on 16 vCPUs (AMD EPYC).", "phono3py and FourPhonon, phonon Boltzmann transport with three-phonon scattering and randomly sampled four-phonon processes, after a fit of force constants to given forces (6 atoms, 1,950 three-phonon q-points): 3.4 min on 16 vCPUs (Intel Xeon).", "Together these used 6.3 vCPU-hours."]}}